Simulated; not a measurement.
{"formula": "NaHoS2", "space_group": "R-3m", "property": "Seebeck coefficient against doping and temperature", "of": {"carriers": "holes"}, "method": {"name": "Boltzmann equation at a constant relaxation time, on HSE06's bands without spin–orbit coupling, as our own script fitted them to its levels and r²SCAN's", "program": "Our DFT code and BoltzTraP2 26.3.1", "known_error": "In our only tests with gaps over 1 eV in r²SCAN, on three oxides and TiCoSb, whose gaps reach 2.2 eV, it fell short of all 14 measured coefficients, typically by a third. Those tests were with spin–orbit coupling."}, "notes": ["BoltzTraP2 interpolated the bands from 312 k-points that symmetry leaves distinct, and misses further points near the edges by about 2 meV.", "Each mass is that of one parabolic band with as many holes and the same conductivity or Seebeck coefficient.", "The values without an axis are for grains of all orientations side by side.", "While one sign of carrier conducts, the coefficient depends on how the relaxation time changes with energy, and not on its length. The second set of values has scattering in proportion to the density of states, which in doped crystals missed measurements by more, nearly always falling short, and sometimes had the wrong sign.", "Doping only moves the Fermi level in the static crystal's bands, which is crude at 10²¹ per cm³. Phonon drag and polarons are left out, and whether the crystal can be so doped or so heated isn't calculated.", "The remaining notes are on the crystal's structure and ground state.", "Ho is calculated as trivalent, with its 4f electrons held in the core, so their moment and levels are left out. Its PAW file is pslibrary's, regenerated with an added f projector that was set by agreement with VASP.", "The gap in r²SCAN is usually too narrow, but the 4f levels that are left out, above all Pr's and Tb's, can really lie inside a wide gap, and make the real one narrower still."], "caution": "Some of these results are doubtful; see the notes after them.", "structure": {"cell": {"a": 3.949, "c": 19.832}, "sites": [["Na", "3a", 0, 0, 0], ["Ho", "3b", 0, 0, 0.5], ["S", "6c", 0, 0, 0.2424]], "relaxed_in": "r²SCAN", "starting_structure": "a measured one from the Crystallography Open Database"}, "values": {"net_doping_per_cm3": [1e+18, 1e+19, 1e+20, 1e+21], "seebeck_coefficient_microvolt_per_K": {"300 K": [576, 379, 199, 88], "600 K": [701, 503, 310, 143], "900 K": [761, 563, 366, 182]}, "seebeck_coefficient_with_scattering_by_density_of_states_microvolt_per_K": {"300 K": [498, 301, 118, 57], "600 K": [613, 415, 225, 97], "900 K": [686, 488, 295, 132]}, "seebeck_coefficient_by_axis_microvolt_per_K": {"a": {"300 K": [569, 373, 191, 84], "600 K": [692, 495, 302, 140], "900 K": [757, 559, 363, 181]}, "c": {"300 K": [634, 439, 267, 105], "600 K": [746, 548, 351, 153], "900 K": [779, 581, 382, 182]}}, "conductivity_over_relaxation_time_1e18_per_ohm_m_s": {"300 K": [0.031, 0.31, 2.9, 22], "600 K": [0.025, 0.25, 2.5, 22], "900 K": [0.023, 0.23, 2.2, 21]}, "conductivity_over_relaxation_time_by_axis_1e18_per_ohm_m_s": {"a": {"300 K": [0.042, 0.42, 3.9, 27], "600 K": [0.032, 0.32, 3.1, 26], "900 K": [0.028, 0.28, 2.7, 25]}, "c": {"300 K": [0.0092, 0.093, 0.98, 14], "600 K": [0.012, 0.12, 1.2, 14], "900 K": [0.013, 0.13, 1.3, 13]}}, "fermi_level_below_the_valence_band_top_eV": {"300 K": [-0.11, -0.05, 0.02, 0.14], "600 K": [-0.28, -0.16, -0.04, 0.12], "900 K": [-0.48, -0.3, -0.12, 0.09]}, "conductivity_mass_in_electron_masses": {"300 K": [0.9, 0.9, 0.96, 1.3], "600 K": [1.1, 1.1, 1.1, 1.3], "900 K": [1.2, 1.2, 1.3, 1.3]}, "seebeck_mass_in_electron_masses": {"300 K": [1.9, 1.9, 2.1, 3.1], "600 K": [2.5, 2.5, 2.6, 2.8], "900 K": [2.6, 2.6, 2.7, 2.7]}, "highest_power_factor_over_relaxation_time_1e10_W_per_m_K2_s": {"300 K": 18, "600 K": 45, "900 K": 69}, "doping_at_that_power_factor_per_cm3": {"300 K": 8e+20, "600 K": 1e+21, "900 K": 1e+21}, "seebeck_coefficient_at_that_power_factor_microvolt_per_K": {"300 K": 97, "600 K": 143, "900 K": 182}, "with_a_coefficient_of_at_least_100_microvolt_per_K": {"highest_power_factor_over_relaxation_time_1e10_W_per_m_K2_s": {"300 K": 18}, "doping_at_that_power_factor_per_cm3": {"300 K": 8e+20}, "seebeck_coefficient_at_that_power_factor_microvolt_per_K": {"300 K": 100}}, "gap_of_these_bands_eV": 3.22}, "ground_state": {"method": "r²SCAN", "program": "our DFT code", "energy_above_hull_meV_per_atom": 0, "magnetic_order_without_4f_moments": "none"}, "notes_on_the_results": {"notes": ["The bands are r²SCAN's, corrected by a fit to HSE06's own levels at 58 k-points. Near the edges the fit misses a point that is left out of it by about 1 meV, on average.", "The bands have a gap of 3.22 eV, against a gap of 2.68 eV in r²SCAN. The 4f electrons of Ho are held in the core. That leaves out their moments, which would scatter the carriers, and their levels, which may lie in the gap and trap them.", "Within 0.3 eV of their top, the valence bands have maxima at Γ (one valley, shared by 2 bands).", "These bands leave out spin–orbit coupling, which our DFT code can't give with the PAW files that we made to hold 4f in the core. It would change the coefficient wherever it splits or moves a band's edge, and may well split the holes', which several bands share. In VASP's r²SCAN, the bands have a gap of 2.64 eV with it, and a gap of 2.71 eV without.", "The highest power factor is sought among the dopings of 10¹⁷ to 10²¹ per cm³ that give the coefficient the carriers' own sign, and leave the Fermi level within 0.5 eV of the gap. At 600 and 900 K it is still rising at one of those limits. At 300 K its coefficient is under 100 μV/K in size, so the carriers' own conduction of heat would leave a poor thermoelectric.", "The remaining notes are on the crystal's structure and ground state.", "Learned potentials relaxed some other structures of this formula and put them higher, and DFT didn't calculate them, so one may still be lower."]}, "run_times": {"this_property": ["Our DFT code, r²SCAN single point with band energies, 5 runs (4 atoms, 108 k-points): from 5 s (bands at 18 k-points) to 8 s (bands at 58 k-points) on 4 vCPUs (AMD EPYC), summing to 32 s.", "Gaussian-process model of a hybrid's correction to the bands, 3 runs: 1 to 2 s each on 4 vCPUs (AMD EPYC), summing to 5 s.", "Our DFT code, HSE06 single point with band energies, 2 runs (4 atoms, 64 k-points, light settings): 53 s (bands at 20 k-points) and 79 s (bands at 28 k-points) on 16 vCPUs (AMD EPYC).", "BoltzTraP2, band interpolation and Boltzmann transport (4 atoms, 4 bands, 312 irreducible k-points): 6 s on 4 vCPUs (AMD EPYC).", "BoltzTraP2, band interpolation and search for valleys (4 atoms, 4 bands, 312 irreducible k-points): 4 s on 4 vCPUs (AMD EPYC).", "Together these used 38 vCPU-minutes."]}}